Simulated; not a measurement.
{"film": "Al3Ti", "face": "Al₃Ti(110)", "precursor": "TiF4", "co_reactants": ["AlCl3", "H2"], "about": "A calculated cycle of thermal atomic layer deposition (ALD), in growth on one face of the film itself, so it says nothing of nucleation on another material. Its values are calculated, and use a measurement only where they say so. The precursor and the process may never have been tried, and volatility wasn't calculated. * marks an adsorbed species, (g) a gas and (s) a solid. Formulas show which atoms are joined, and no multiple bonds.", "caveat": "In rev-vdW-DF2's tests of this slab with Cl, CO and an adatom, a finer k-mesh than the energies' moved an energy of adsorption by up to 0.03 eV (1.9%), a wider cell (where the site was the same) by 0.007 eV (0.5%), and more held layers by 0.07 eV (4.5%), where the percentages are of those energies' mean size.", "series": ["Thermal ALD on Al₃Ti(110) with AlCl3 and then H2, in which the metal's precursor changes", "Thermal ALD on Al₃Ti(110) from TiF4, in which the co-reactant changes", "Thermal ALD from TiF4 and AlCl3 and then H2, in which the film or its face changes"], "conditions": "TiF4 at 10 Pa for 2 s, then AlCl3 at 100 Pa for 10 s, then H2 at 100 Pa for 10 s, each followed by 5 s in vacuum. Single AlCl3 units are in equilibrium with larger molecules, which are taken to land as such units with no barrier.", "method": {"slab": "The slab was cut from the crystal at rev-vdW-DF2's lattice (a = 3.833, c = 8.610 Å), and is 8.1 Å thick, with its lowest 57% of atoms held and Al outermost. In rev-vdW-DF2 it had the lowest surface energy of 23 endings of 9 low-index faces that aren't polar, each in its smallest cell, at chemical potentials midway between those of the film's equilibria with its two neighbouring solids.", "dft": "Plane-wave PAW DFT in our DFT code. Each adsorbed fragment and each step was calculated alone on a slab about 11 to 14 Å wide. Learned potentials proposed poses and paths, and rev-vdW-DF2 gave the structures and the adsorbates' harmonic vibrations. r²SCAN+rVV10, optB88-vdW and RPBE are single points on those. optB88-vdW is close kin to rev-vdW-DF2, so their agreement shows little. RPBE has no dispersion, and can leave a molecule unbound on those structures, which acts as a false barrier to its landing, so its kinetics means little for bulky precursors.", "network": "The steps were listed by rule: the loss of each ligand, the scissions of small fragments, chosen transfers of H and of ligands, and the ways to volatile products. A step outside that list may be faster. A metal complex or silane that any of our cycles doses is taken only in the pose in which it lands, even where a step makes it on the face. Some have a form that is lower by 0.2 to about 2 eV, so such a step can be far too slow. The co-reactant by itself runs on all this cycle's steps, which depend on the precursor's ligands, so its own deposit, and whether growth counts as self-limited, can differ greatly between cycles on one face.", "rates": "Harmonic transition-state theory, on the adsorbates' own modes less a saddle's lowest, with those under 50 cm⁻¹ raised to that, and ideal gases with their full entropy. There's no tunnelling, and equivalent paths count once. Diffusion and a molecule's landing in its adsorbed state are assumed to have no barrier. An atom joins or leaves a solid, with no barrier, as a bare adatom. On a flat face a lone one usually lies well above the solid, so the last ligand may leave more easily at a real step or island. A metal atom can also do so with one of the face's O, as at a kink, and in a further run with one halogen. Either can give etching, which may or may not be real. Where DFT's layers of a compound film's own elements, or of Al or Zn, gather into islands, atoms also pass straight between those and the solids, which can speed etching as well as growth, though a step's values are a lone adatom's. Other atoms first have to leave theirs.", "simulation": "Our own mean-field rate equations, with 15 sites a nm² and nothing fitted to measurements, ran from the clean face for up to 100 cycles. Residues can go on building up for thousands, so even a growth that isn't marked as still changing may later fall, or stop. By-products never return, one with a metal, Si or B but no C or H leaves no faster than its vapour pressure in that functional allows (where it isn't also a reactant, and the calculated solids and 100 Pa of O2 can make it up; RPBE's is often many powers of ten above the others', and can give false etching), and the face keeps its structure. In a cycle, residues stay on top and block the face, and a solid that their chemical potentials favour is only noted. The precursor was also run by itself, on the steps that all its cycles on this face share, and once more with its metal's carbides, nitrides, oxides and phosphides free to grow and one atomic layer of the film within reach. Any carbon of its own can also become graphite, with no barrier, in a third such run, and in no other. In those three its own O, and its N except on a nitride, are crowded as its other fragments are. No other solid has a surface of its own, so the model can miss the growth of an oxide that ends a real window. The cycles ended sooner only where they repeated exactly, or were very slow to integrate. Any others are marked as still changing if their deposit varied by over 5% plus 0.005 atoms a nm² in the last 30, unless they swing. A swing's mean can depend on the time steps. The metal and each calculated compound of the film's two elements can grow, with no barrier to nucleation or to mixing, though a bare metal atom reaches a compound only through its pure solid, and one atomic layer of the earlier film can react in each cycle, or in the whole of a reactant's run by itself. Many windows rest on that depth. Bare foreign adatoms that are under 1e-20 a site name no solid, unless the face also holds islands of them, or bare carbon chains.", "crowding": "A fragment's binding weakens as in DFT's layers of it, or of one with the same two or more atoms other than H, and steeply beyond the densest, which a small cell can make too sharp for a large ligand. Any other, and NH3, is raised by the layer's spreading pressure times its van der Waals footprint, and if it's volatile by at most its binding. Any attraction in DFT's layers is left out, unless single atoms gather into islands. A gas with a calculated vapour pressure counts as volatile above 1e-4 Pa, a sharp switch that can itself start or stop the growth. Only this cycle's own layers lend their curves, so another cycle on this face may crowd the same fragment differently. A molecule that may lie on top of the layer takes almost no room, so one that evaporates slowly can pile up past a layer. A metal complex's saddle is raised as its reactants are, and any other by the mean of its two sides. There are no hydrogen bonds between unlike species, so NH3 and H2O are hindered too much. In 5678 of our rev-vdW-DF2 calculations of a fragment or a saddle in a layer of another, made after this rule was chosen, the mean rise was 0.52 eV, and 0.80 eV by this rule, whose mean error was 0.50 eV (77% of the rises' mean size). 40% of those layers were of O, CO, Cl or F, and 75% on pure metals. A full layer can jam, since a step's products need their whole size in it, which can give a false lack of growth. Growth can be very sensitive to those sizes: making one residue 7% smaller cut one cycle's a hundredfold, and giving fragments that differ only in H their own sizes, in place of one, moved some onsets by over 200 K, in several functionals alike. The model also assumes that H crowds only H, that bare metal atoms crowd only each other, that a co-reactant's own O, N, halogen, Si, B, Al or Zn species crowd only each other (but for O beside a halide or oxide precursor), and that all the rest crowd each other. In DFT's layers those groups do crowd each other. The assumption stands in for a real layer's defects and for reactions on top of it, so the groups' amounts can add up to more than a real face holds. One further run has a single group."}, "checks_against_measurements": ["This model missed our pass mark against published processes (70% of each outcome right, and temperatures within 50 K, better than guessing their median and 75% in order). So did an earlier version, whose cases guided its changes. It ran at its own doses, on flat faces, and is fitted to no case, but wasn't built blind to any. Growth counted, self-limited or not, at any temperature that the paper tried, unless one foreign solid stayed favoured. The figures are rev-vdW-DF2's. Its new cases are too few for a pass. Of 6 processes that grew the metal, it grew it in 3, but all of those are just old cases with one more dose. In 6 that grew an oxide or a nitride, it grew no metal, but nothing else either. For 7 precursors, its temperatures of decomposition were a mean 219 K from the published ones (42% of the absolute temperature; +162 K with its sign), or 120 K (23%; +40 K) if their carbon can become graphite, against 85 K for guessing their median. Many of the published ones are only upper bounds, and one is disputed. On the old cases, which are no test of the changes, it grew the metal in 19 of the 24 that did (RPBE in 4, and rev-vdW-DF2 in 2 if every adsorbate crowds every other), and wrongly in 3 of the 11 that didn't. It was off by 78 K (16%; +58 K) in 18 lowest reported temperatures of growth, against 47 K for guessing, and by 267 K (50%; +255 K) in 8 of decomposition, or 126 K (24%; +37 K) with graphite, against 86 K. Temperatures outside 50 to 650 °C count as those ends, and without graphite 9 of the 15 precursors didn't decompose below 650 °C. Most of the processes that grew the metal burn the ligands of Ru, Rh or Ir, and none confirms the model's growth from a chloride, or of a silicide or an aluminide.", "Against the tabulated enthalpies of 26 whole reactions of 12 precursors (halides, carbonyls and RuO₄), for each molecule of precursor, the mean absolute error was 1.57 eV (47% of the mean size) in rev-vdW-DF2, 1.59 (47%) in r²SCAN+rVV10, 1.94 (57%) in optB88-vdW and 1.76 (52%) in RPBE. Every one was too far uphill in every method, so the methods' spread doesn't show this error. VASP repeated three of them in all but RPBE, and was a further 0.05 to 0.36 eV uphill (2% to 13% of the error). In rev-vdW-DF2, 93 differences between them of over 0.3 eV (5.1 on average) were 15% off, and 95% had the right sign. So rev-vdW-DF2 missed our pass mark (0.5 eV and 15%). For 3 that burn two precursors' ligands, the mean absolute error was 5.53 eV (8.9% of the mean size) in rev-vdW-DF2, 4.46 (7.1%) in r²SCAN+rVV10, 5.67 (9.1%) in optB88-vdW and 4.88 (7.8%) in RPBE. So rev-vdW-DF2 missed our pass mark (the same).", "Against 15 barriers of small molecules on Ru, Rh, Ir and NiAl, derived from measurements (three are those of functionals that match molecular beams, one of them RPBE), the mean absolute error was 0.41 eV (46% of the mean size) in rev-vdW-DF2, 0.50 (55%) in r²SCAN+rVV10, 0.35 (39%) in optB88-vdW and 0.16 (18%) in RPBE. On average rev-vdW-DF2 put the 7 from the gas 0.56 eV (77%) too low, the 5 splittings on the surface 0.29 eV (31%) too low and the 3 recombinations 0.28 eV (22%) too high. In rev-vdW-DF2, 29 differences between them of over 0.2 eV (0.87 on average) were 58% off, and 86% had the right sign. So rev-vdW-DF2 missed our pass mark (0.2 eV and 25%, with differences under 50% off and 85% right in sign). RPBE met it. Trends between faces are barely tested. No measured case had a halogen, a precursor or a large ligand, or was on Mo or a silicide.", "Against 9 binding energies of H, O and small molecules on Ru, Rh and Ir, derived from measurements, the mean absolute error was 0.33 eV (29% of the mean size) in rev-vdW-DF2, 0.49 (43%) in r²SCAN+rVV10, 0.33 (29%) in optB88-vdW and 0.29 (25%) in RPBE. In rev-vdW-DF2, all of them were too strong. RPBE's error is mostly that of NH₃ and two alkanes, which it binds too weakly or not at all. In rev-vdW-DF2, 7 differences between them of over 0.2 eV (0.61 on average) were 25% off, and 100% had the right sign. So rev-vdW-DF2 missed our pass mark (0.2 eV and 25%, with differences under 50% off and 85% right in sign). Trends between faces are barely tested. No measured case had a halogen, a precursor or a large ligand, or was on Mo or a compound."], "this_network": {"fragments": 37, "steps": {"with a saddle": 49, "dropped, since a fragment of theirs falls apart by itself": 2}, "layers": 7}, "how_steps_are_given": "Each functional's list is the reaction energy and the barrier (electronic, in eV), and log10 of the rate constant per second at 200, 300 and 400 °C. All are for the bare face, and count from reactants that lie apart, so crowding changes them. A rate is the constant times each reactant's coverage, and a landing's is for one site at its dose's pressure. The bonds and the prefactor are rev-vdW-DF2's, and the prefactor goes with the electronic barrier at 300 °C. The lists of fastest steps rank only scissions, chosen transfers and desorption, and not additions or most other reverse steps, which may be faster.", "cycle": {"simulation": "rev-vdW-DF2's at 400 °C", "outcome": "etching; a dose converts or removes nearly all of the main solid within reach, so the amounts may depend on that assumed depth", "route": "A closed route for one unit of film, which doesn't run at any useful rate. It's pieced together from the commonest steps in any of that simulation's cycles, with a preference for taking up a co-reactant and for ordinary by-products.", "net": {"reaction": "5/2 [AlCl3]2(g) + TiF4(g) + 13/2 H2(g) → Al3Ti(s) + 2 AlClF2(g) + 13 HCl(g)", "electronic energy, and free energy at 200, 300 and 400 °C with each gas at 1 bar, in eV": {"rev-vdW-DF2": [15.28, 11.56, 10.8, 10.05], "r²SCAN+rVV10": [16.23, 12.5, 11.74, 10.99], "optB88-vdW": [16.41, 12.68, 11.92, 11.17], "RPBE": [14.23, 10.51, 9.75, 9.0]}, "agreement": "The functionals agree on the sign at 300 °C, where they differ by up to 2.17 eV, or 20% of its mean size.", "by_other_methods": {"about": "Enthalpy at 298 K, partly from measurement. The gases and the solid's free atoms are in each method, in Gaussians, with rev-vdW-DF2's vibrations. The atoms condense by their elements' measured enthalpies of sublimation (CRC Handbook, 2000), and a compound forms from its elements in rev-vdW-DF2. It has no spin–orbit coupling, whose lowering of a heavy atom would put deposition further downhill. No rate or simulation uses it. Against the tabulated enthalpies of 12 reductions of gaseous halides and oxides by H₂, the mean absolute error was 0.46 eV (20% of the mean size) in ωB97M-V, 0.55 (23%) in ωB97M(2) and 0.35 (15%) in CCSD(T). So ωB97M-V missed our pass mark (0.5 eV and 15%). On the 26 reactions by which the slabs' methods were checked, the mean absolute error was 0.72 eV (21% of the mean size) in ωB97M-V, 0.85 (25%) in ωB97M(2) and 0.32 (9.4%) in CCSD(T). On the 3 that burn ligands, the mean absolute error was 1.68 eV (2.7% of the mean size) in ωB97M-V, 1.68 (2.7%) in ωB97M(2) and 0.32 (2.1%) in CCSD(T) (on the 1 that gave a value). No scored case had Rh or Ir.", "enthalpy_at_25_°C_eV": {"CCSD(T)": 15.08, "ωB97M-V": 15.15, "ωB97M(2)": 15.19}}}, "doses": [{"dose": "TiF4", "sum": "3/2 Al3Ti(s) + TiF4(g) + 2 Cl* → 5/2 TiAl(s) + 2 AlClF2(g)", "steps": [{"step": "TiF4(g) → TiF4*", "rev-vdW-DF2": [-2.34, 0.0, 3.9, 3.8, 3.8], "r²SCAN+rVV10": [-2.68, 0.0, 3.9, 3.8, 3.8], "optB88-vdW": [-2.48, 0.0, 3.9, 3.8, 3.8], "RPBE": [-1.24, 0.0, 3.9, 3.8, 3.8]}, {"step": "1/2 Al3Ti(s) → 1/2 TiAl(s) + Al*", "times": "3", "reaction_energy_eV": {"rev-vdW-DF2": 0.42, "r²SCAN+rVV10": 0.49, "optB88-vdW": 0.39, "RPBE": 0.41}}, {"step": "TiF4* + Al* → TiF3* + AlF*", "note": "Its top is the highest of several saddles.", "rev-vdW-DF2": [0.52, 0.89, 3.5, 5.2, 6.3], "r²SCAN+rVV10": [0.44, 0.82, 4.3, 5.9, 6.9], "optB88-vdW": [0.53, 0.89, 3.5, 5.2, 6.4], "RPBE": [0.37, 0.87, 3.7, 5.4, 6.5], "bonds_at_the_saddle": "Ti–F 2.90 Å, F–Al 1.71 Å", "log10_prefactor": 13.0}, {"step": "TiF3* → TiF2* + F*", "rev-vdW-DF2": [0.44, 0.66, 6.2, 7.4, 8.3], "r²SCAN+rVV10": [0.63, 0.77, 5.0, 6.4, 7.4], "optB88-vdW": [0.45, 0.66, 6.2, 7.4, 8.3], "RPBE": [0.4, 0.58, 7.1, 8.1, 8.9], "bonds_at_the_saddle": "Ti–F 3.12 Å", "log10_prefactor": 13.2}, {"step": "TiF2* → TiF* + F*", "rev-vdW-DF2": [0.7, 1.07, 2.4, 4.4, 5.8], "r²SCAN+rVV10": [0.54, 0.98, 3.4, 5.2, 6.5], "optB88-vdW": [0.72, 1.08, 2.3, 4.3, 5.7], "RPBE": [0.44, 0.76, 5.7, 7.2, 8.2], "bonds_at_the_saddle": "Ti–F 3.34 Å", "log10_prefactor": 13.9}, {"step": "TiF* → Ti* + F*", "rev-vdW-DF2": [0.85, 1.05, 1.2, 3.1, 4.5], "r²SCAN+rVV10": [0.92, 1.16, 0.0, 2.1, 3.6], "optB88-vdW": [0.81, 1.01, 1.6, 3.5, 4.8], "RPBE": [1.05, 1.22, -0.7, 1.6, 3.2], "bonds_at_the_saddle": "Ti–F 3.08 Å", "log10_prefactor": 12.3}, {"step": "Al* + F* → AlF*", "rev-vdW-DF2": [-0.33, 0.38, 8.9, 9.6, 10.1], "r²SCAN+rVV10": [-0.36, 0.51, 7.5, 8.5, 9.1], "optB88-vdW": [-0.32, 0.37, 9.0, 9.7, 10.2], "RPBE": [-0.38, 0.36, 9.1, 9.8, 10.2], "bonds_at_the_saddle": "Al–F 2.52 Å", "log10_prefactor": 12.9}, {"step": "AlF* + F* → AlF2*", "times": "2", "rev-vdW-DF2": [-0.54, 0.05, 12.1, 12.2, 12.2], "r²SCAN+rVV10": [-0.59, 0.1, 11.5, 11.7, 11.9], "optB88-vdW": [-0.55, 0.05, 12.1, 12.2, 12.2], "RPBE": [-0.52, 0.07, 11.9, 12.0, 12.1], "bonds_at_the_saddle": "Al–F 2.51 Å", "log10_prefactor": 12.6}, {"step": "AlF2* + Cl* → AlClF2*", "times": "2", "rev-vdW-DF2": [-0.41, 0.01, 12.1, 12.2, 12.2], "r²SCAN+rVV10": [-0.49, 0.02, 12.1, 12.1, 12.1], "optB88-vdW": [-0.44, 0.01, 12.2, 12.2, 12.2], "RPBE": [-0.35, 0.06, 11.7, 11.8, 11.9], "bonds_at_the_saddle": "Al–Cl 3.02 Å", "log10_prefactor": 12.3}, {"step": "AlClF2* → AlClF2(g)", "times": "2", "rev-vdW-DF2": [2.19, 2.19, -5.5, -1.6, 1.1], "r²SCAN+rVV10": [2.42, 2.42, -7.9, -3.6, -0.6], "optB88-vdW": [2.21, 2.21, -5.7, -1.8, 1.0], "RPBE": [1.52, 1.52, 1.7, 4.3, 6.1], "log10_prefactor": 17.7}, {"step": "Ti* → Ti(s)", "reaction_energy_eV": {"rev-vdW-DF2": -0.8, "r²SCAN+rVV10": -0.58, "optB88-vdW": -0.79, "RPBE": -0.67}}, {"step": "3 Ti(s) + Al* → Ti3Al(s)", "times": "1/3", "reaction_energy_eV": {"rev-vdW-DF2": -1.16, "r²SCAN+rVV10": -1.32, "optB88-vdW": -1.14, "RPBE": -1.13}}, {"step": "1/2 Ti3Al(s) + Al* → 3/2 TiAl(s)", "times": "2/3", "reaction_energy_eV": {"rev-vdW-DF2": -0.7, "r²SCAN+rVV10": -0.82, "optB88-vdW": -0.68, "RPBE": -0.68}}]}, {"dose": "AlCl3", "sum": "5/2 TiAl(s) + 5/2 [AlCl3]2(g) → 5/2 Al3Ti(s) + 15 Cl*", "steps": [{"step": "[AlCl3]2(g) → 2 AlCl3*", "times": "5/2", "rev-vdW-DF2": [-2.87, 0.0, 4.6, 3.9, 2.5], "r²SCAN+rVV10": [-2.85, 0.0, 4.7, 4.5, 3.7], "optB88-vdW": [-2.8, 0.0, 4.7, 4.1, 2.8], "RPBE": [-1.52, 0.0, 2.6, 1.1, 0.0]}, {"step": "AlCl3* → AlCl2* + Cl*", "times": "5", "rev-vdW-DF2": [0.2, 0.24, 10.2, 10.7, 11.0], "r²SCAN+rVV10": [0.23, 0.29, 9.7, 10.3, 10.6], "optB88-vdW": [0.22, 0.26, 10.1, 10.6, 10.9], "RPBE": [0.14, 0.25, 10.2, 10.6, 11.0], "bonds_at_the_saddle": "Al–Cl 3.10 Å", "log10_prefactor": 12.8}, {"step": "AlCl2* → AlCl* + Cl*", "times": "5", "rev-vdW-DF2": [0.34, 0.36, 8.8, 9.5, 10.0], "r²SCAN+rVV10": [0.35, 0.4, 8.5, 9.2, 9.7], "optB88-vdW": [0.34, 0.36, 8.9, 9.5, 10.0], "RPBE": [0.27, 0.33, 9.1, 9.8, 10.2], "bonds_at_the_saddle": "Al–Cl 3.19 Å", "log10_prefactor": 12.7}, {"step": "AlCl* → Al* + Cl*", "times": "5", "rev-vdW-DF2": [0.28, 0.68, 5.3, 6.5, 7.4], "r²SCAN+rVV10": [0.35, 0.83, 3.6, 5.2, 6.3], "optB88-vdW": [0.28, 0.67, 5.4, 6.6, 7.5], "RPBE": [0.33, 0.73, 4.8, 6.1, 7.1], "bonds_at_the_saddle": "Al–Cl 2.77 Å", "log10_prefactor": 12.5}, {"step": "1/2 TiAl(s) + Al* → 1/2 Al3Ti(s)", "times": "5", "reaction_energy_eV": {"rev-vdW-DF2": -0.42, "r²SCAN+rVV10": -0.49, "optB88-vdW": -0.39, "RPBE": -0.41}}]}, {"dose": "H2", "sum": "13/2 H2(g) + 13 Cl* → 13 HCl(g)", "steps": [{"step": "H2(g) → H2*", "times": "13/2", "rev-vdW-DF2": [-0.05, 0.0, 5.8, 5.7, 5.7], "r²SCAN+rVV10": [-0.05, 0.0, 5.8, 5.7, 5.7], "optB88-vdW": [-0.06, 0.0, 5.8, 5.7, 5.7], "RPBE": [0.01, 0.01, 5.8, 5.7, 5.7]}, {"step": "H2* → 2 H*", "times": "13/2", "note": "Its top is the highest of several saddles.", "rev-vdW-DF2": [-0.25, 0.45, 5.3, 6.2, 6.7], "r²SCAN+rVV10": [-0.32, 0.46, 5.3, 6.2, 6.7], "optB88-vdW": [-0.21, 0.47, 5.2, 6.0, 6.6], "RPBE": [0.02, 0.55, 4.3, 5.3, 6.0], "bonds_at_the_saddle": "H–H 0.78 Å", "log10_prefactor": 10.2}, {"step": "Cl* + H* → HCl*", "times": "13", "rev-vdW-DF2": [1.32, 1.48, -1.5, 1.1, 3.0], "r²SCAN+rVV10": [1.41, 1.61, -2.8, 0.0, 2.1], "optB88-vdW": [1.36, 1.55, -2.2, 0.6, 2.5], "RPBE": [1.08, 1.4, -0.7, 1.8, 3.6], "bonds_at_the_saddle": "Cl–H 1.51 Å", "log10_prefactor": 14.2}, {"step": "HCl* → HCl(g)", "times": "13", "rev-vdW-DF2": [0.25, 0.25, 11.3, 11.6, 11.8], "r²SCAN+rVV10": [0.24, 0.24, 11.4, 11.7, 11.9], "optB88-vdW": [0.27, 0.27, 11.1, 11.4, 11.7], "RPBE": [0.03, 0.03, 13.0, 13.1, 13.1], "log10_prefactor": 13.8}]}]}, "competing_reactions": {"fastest_steps_of_each_reactant_and_ligand": {"TiF4*": [{"step": "TiF4* + AlCl2* → AlCl2F* + TiF3*", "rev-vdW-DF2": [0.41, 0.59, 6.5, 7.6, 8.4], "r²SCAN+rVV10": [0.3, 0.62, 6.3, 7.4, 8.2], "optB88-vdW": [0.39, 0.58, 6.7, 7.7, 8.5], "RPBE": [0.35, 0.62, 6.3, 7.4, 8.2], "bonds_at_the_saddle": "Ti–F 2.70 Å, F–Al 2.08 Å", "log10_prefactor": 12.8}, {"step": "TiF4* + Al* → TiF3* + AlF*", "values": "as above"}, {"step": "TiF4* → TiF3* + F*", "rev-vdW-DF2": [0.85, 1.02, 2.7, 4.6, 5.9], "r²SCAN+rVV10": [0.8, 1.17, 1.1, 3.3, 4.8], "optB88-vdW": [0.85, 1.03, 2.6, 4.5, 5.9], "RPBE": [0.75, 0.93, 3.6, 5.4, 6.6], "bonds_at_the_saddle": "Ti–F 3.08 Å", "log10_prefactor": 13.6}, {"step": "TiF4* → TiF4(g)", "rev-vdW-DF2": [2.34, 2.34, -6.6, -2.4, 0.5], "r²SCAN+rVV10": [2.68, 2.68, -10.3, -5.5, -2.1], "optB88-vdW": [2.48, 2.48, -8.1, -3.7, -0.6], "RPBE": [1.24, 1.24, 5.1, 7.2, 8.7], "log10_prefactor": 18.1}], "AlCl3*": [{"step": "AlCl3* → AlCl2* + Cl*", "values": "as above"}, {"step": "TiF4* + AlCl3* → AlCl3F* + TiF3*", "rev-vdW-DF2": [0.87, 0.95, 2.7, 4.5, 5.7], "r²SCAN+rVV10": [0.81, 1.03, 2.0, 3.9, 5.2], "optB88-vdW": [0.88, 0.97, 2.6, 4.4, 5.6], "RPBE": [0.9, 1.04, 1.8, 3.8, 5.1], "bonds_at_the_saddle": "Ti–F 2.99 Å, F–Al 2.11 Å", "log10_prefactor": 12.9}, {"step": "AlCl3* → AlCl3(g)", "rev-vdW-DF2": [2.06, 2.06, -4.8, -1.2, 1.4], "r²SCAN+rVV10": [2.14, 2.14, -5.7, -1.9, 0.8], "optB88-vdW": [2.05, 2.05, -4.6, -1.0, 1.5], "RPBE": [1.22, 1.22, 4.2, 6.3, 7.7], "log10_prefactor": 17.0}], "H2*": [{"step": "H2* → H2(g)", "rev-vdW-DF2": [0.05, 0.05, 11.3, 11.2, 11.1], "r²SCAN+rVV10": [0.05, 0.05, 11.3, 11.2, 11.2], "optB88-vdW": [0.06, 0.06, 11.1, 11.1, 11.0], "RPBE": [-0.01, 0.0, 11.9, 11.8, 11.6], "log10_prefactor": 11.7}, {"step": "H2* → 2 H*", "values": "as above"}, {"step": "H2* + F* → HF* + H*", "note": "Its top is the highest of several saddles.", "rev-vdW-DF2": [1.14, 1.26, -3.8, -1.6, 0.0], "r²SCAN+rVV10": [1.17, 1.25, -3.8, -1.6, 0.0], "optB88-vdW": [1.26, 1.38, -5.2, -2.7, -1.0], "RPBE": [1.11, 1.35, -4.8, -2.4, -0.7], "bonds_at_the_saddle": "H–H 1.37 Å, H–F 1.02 Å", "log10_prefactor": 9.4}]}, "the_precursor_alone": {"about": "One dose and purge of the precursor on the clean face at 400 °C, in rev-vdW-DF2's simulation.", "gases_given_off_less_taken_up_per_nm2": {"TiF3(g)": 15, "TiF4(g)": -13, "AlF(g)": 7.3, "AlF3(g)": 0.24}, "left_on_each_nm2": {}, "one_of_its_routes": "1/6 Al3Ti(s) + TiF4(g) → 7/6 TiF3(g) + 1/2 AlF(g)", "steps": [{"step": "TiF4(g) → TiF4*", "values": "as above"}, {"step": "TiF4* → TiF3* + F*", "values": "as above"}, {"step": "TiF3* → TiF3(g)", "times": "7/6", "rev-vdW-DF2": [2.49, 2.49, -7.6, -3.1, 0.0], "r²SCAN+rVV10": [2.77, 2.77, -10.6, -5.6, -2.1], "optB88-vdW": [2.55, 2.55, -8.2, -3.6, -0.4], "RPBE": [1.56, 1.56, 2.3, 5.0, 6.9], "log10_prefactor": 18.8}, {"step": "1/3 Al3Ti(s) → 1/3 Ti(s) + Al*", "times": "1/2", "reaction_energy_eV": {"rev-vdW-DF2": 0.56, "r²SCAN+rVV10": 0.66, "optB88-vdW": 0.54, "RPBE": 0.55}}, {"step": "Ti(s) → Ti*", "times": "1/6", "reaction_energy_eV": {"rev-vdW-DF2": 0.8, "r²SCAN+rVV10": 0.58, "optB88-vdW": 0.79, "RPBE": 0.67}}, {"step": "Al* + F* → AlF*", "times": "1/2", "values": "as above"}, {"step": "AlF* → AlF(g)", "times": "1/2", "rev-vdW-DF2": [1.86, 1.86, -3.6, -0.4, 1.9], "r²SCAN+rVV10": [2.33, 2.33, -8.6, -4.5, -1.6], "optB88-vdW": [1.77, 1.77, -2.7, 0.4, 2.6], "RPBE": [1.65, 1.65, -1.4, 1.5, 3.5], "log10_prefactor": 16.0}, {"step": "Ti* + F* → TiF*", "times": "1/6", "rev-vdW-DF2": [-0.85, 0.2, 10.8, 11.1, 11.4], "r²SCAN+rVV10": [-0.92, 0.25, 10.2, 10.7, 11.0], "optB88-vdW": [-0.81, 0.19, 10.8, 11.2, 11.4], "RPBE": [-1.05, 0.18, 11.0, 11.3, 11.5], "bonds_at_the_saddle": "Ti–F 3.08 Å", "log10_prefactor": 12.9}, {"step": "TiF* + F* → TiF2*", "times": "1/6", "rev-vdW-DF2": [-0.7, 0.38, 8.9, 9.6, 10.1], "r²SCAN+rVV10": [-0.54, 0.44, 8.2, 9.1, 9.6], "optB88-vdW": [-0.72, 0.36, 9.0, 9.7, 10.2], "RPBE": [-0.44, 0.32, 9.5, 10.1, 10.5], "bonds_at_the_saddle": "Ti–F 3.34 Å", "log10_prefactor": 12.9}, {"step": "TiF2* + F* → TiF3*", "times": "1/6", "rev-vdW-DF2": [-0.44, 0.22, 10.5, 10.9, 11.1], "r²SCAN+rVV10": [-0.63, 0.14, 11.3, 11.6, 11.7], "optB88-vdW": [-0.45, 0.21, 10.5, 10.9, 11.2], "RPBE": [-0.4, 0.18, 10.9, 11.2, 11.5], "bonds_at_the_saddle": "Ti–F 3.12 Å", "log10_prefactor": 12.8}]}, "by_thermodynamics": {"about": "Each reactant's most favourable overall reaction by itself or with the film, whatever its rate, among the calculated solids and this network's gases, by rev-vdW-DF2's free energy at 300 °C.", "TiF4": {"reaction": "10/3 Al3Ti(s) + TiF4(g) → 13/3 TiAl2(s) + 4/3 AlF3(s)", "electronic energy, and free energy at 200, 300 and 400 °C with each gas at 1 bar, in eV": {"rev-vdW-DF2": [-3.39, -2.2, -1.97, -1.75], "r²SCAN+rVV10": [-4.06, -2.87, -2.64, -2.42], "optB88-vdW": [-3.87, -2.68, -2.45, -2.23], "RPBE": [-1.82, -0.63, -0.4, -0.18]}, "agreement": "The functionals agree on the sign at 300 °C, where they differ by up to 2.24 eV, or 120% of its mean size."}, "AlCl3": {"reaction": "AlCl3(g) → 1/2 [AlCl3]2(g)", "electronic energy, and free energy at 200, 300 and 400 °C with each gas at 1 bar, in eV": {"rev-vdW-DF2": [-0.63, -0.22, -0.14, -0.06], "r²SCAN+rVV10": [-0.72, -0.3, -0.23, -0.15], "optB88-vdW": [-0.65, -0.24, -0.16, -0.08], "RPBE": [-0.46, -0.05, 0.03, 0.11]}, "agreement": "The functionals disagree on the sign at 300 °C, where they differ by up to 0.26 eV, or 186% of its mean size."}, "H2": "none"}, "decomposition_in_the_gas": {"method": "Single points in Gaussian bases in our DFT code, on PBE0-D3(BJ) structures, for the single steps that a search with the learned potential OrbMol-v2 found likeliest. Saddles have transition-state theory's rates, and bonds that break without one a ceiling, from rejoining at every collision. The rates are for 10 Pa of the vapour in 100 Pa of N2, and are forward ones alone, so less is lost where the products rejoin. Surfaces, chains and routes of several steps aren't counted, and can be far faster. Against 5 measured rates of silanes' and aluminium alkyls' eliminations at high pressure, the rates were off by a mean factor of 18.1 in ωB97M-V, 19.8 in PBE0-D3(BJ) and 86.0 in r²SCAN-D4. As free-energy barriers, in ωB97M-V, 8 differences between them of over 0.2 eV (0.68 on average) were 29% off, and 100% had the right sign. So ωB97M-V missed our pass mark (tenfold, with differences under 50% off and 85% right in sign). No transition metal's rate was checked, nor the slowing at low pressure. These rates aren't in the simulation.", "TiF4": {"fastest_at_400_°C": "TiF4 → TiF3 + F", "log10 of a ceiling on the calculated channels' forward rate per second at 200, 300 and 400 °C": {"ωB97M-V": [-42.3, -32.2, -25.2], "PBE0-D3(BJ)": [-42.5, -32.3, -25.3], "r²SCAN-D4": [-46.8, -35.9, -28.3], "ωB97M(2)": [-43.5, -33.2, -26.0], "CCSD(T)": [-43.4, -33.1, -26.0]}}, "AlCl3": {"fastest_at_400_°C": "AlCl3 → AlCl2 + Cl", "log10 of a ceiling on the calculated channels' forward rate per second at 200, 300 and 400 °C": {"ωB97M-V": [-40.4, -30.4, -24.0], "PBE0-D3(BJ)": [-38.6, -28.8, -22.6], "r²SCAN-D4": [-38.8, -29.1, -22.9], "ωB97M(2)": [-39.3, -29.6, -23.4], "CCSD(T)": [-39.3, -29.6, -23.4]}, "notes_on_the_results": {"doubts": ["The splitting of Al2Cl6 isn't counted as decomposition. In ωB97M-V, 0.134% of the formula units in 10 Pa are single AlCl3 at 100 °C, and 99.8% at 400 °C. The total lacks their reactions with each other, and the oligomers' own channels."]}}, "H2": {"fastest_at_400_°C": "H2 → 2 H", "log10 of a ceiling on the calculated channels' forward rate per second at 200, 300 and 400 °C": {"ωB97M-V": [-39.8, -31.6, -25.8], "PBE0-D3(BJ)": [-38.0, -30.1, -24.5], "r²SCAN-D4": [-39.4, -31.3, -25.6], "ωB97M(2)": [-39.8, -31.6, -25.8], "CCSD(T)": [-40.2, -31.9, -26.1]}}}}, "simulated_growth": {"about": "Simulated every 25 °C. Growth is the metal's atoms a nm² in the last cycle, and counts from 0.15. It's unlimited, as in chemical vapour deposition, if it's over 30 or if a dose of the precursor by itself still deposits over a quarter as much after 200 to 1,900 s of it, on the shared steps, which lack any traps or routes that this cycle's add. That deposit may then still be changing, by tenfold or more. What one reactant deposits otherwise is named at about that share, and etching is a net loss of the metal. Such rates assume an endless supply of gas. Self-limited growth needn't be saturated, since the cycle may clear the residues that stop a reactant by itself. A window is where growth is self-limited, the metal's share of the deposit is within 9 at.% of the film's, the precursor doesn't go on depositing with its residues, and no foreign solid is named. One is named only if it's favoured at the end of every dose (in unlimited growth, of the precursor's), among the elements and the incomplete set of compounds, nearly all binary, that were calculated. The face also has to hold over one atom a nm² of each of its foreign elements, even if only in whole ligands, so a solid may be favoured within a window too. Of several, the one that gains most for each of its atoms is named, though another may be more stable. All four functionals put every checked deposition from a halide, a carbonyl or RuO4 too far uphill, by about half of its enthalpy's mean size, so a lack of growth, or etching, may be false even where they agree.", "doubt": "AlCl2F or AlClF2 or AlF or AlF3 or TiF3 leaves as fast as its vapour pressure in the model allows at 125 and 275 to 450 °C in rev-vdW-DF2; 200 to 250 and 350 to 625 °C in r²SCAN+rVV10; 150 to 200 and 300 to 450 °C in optB88-vdW; 150 °C in RPBE. That rate is an upper bound, and the pressure can be several powers of ten off, so any etching, onset or end of growth there is unsure. In rev-vdW-DF2 at 200 to 225 and 325 to 400 °C a dose converts or removes nearly all of the main solid in the one layer within reach, so with a deeper reach it might go on. Near or below the simulated amounts of Cl*, DFT's layers rebuild the face or react, so their saturation is unsure, and a real face may go on reacting.", "rev-vdW-DF2": {"outcomes": {"50 to 100 °C": "no growth of Al3Ti, with solid AlF3 favoured", "125 to 150 °C": "no growth of Al3Ti, with solid TiCl2 favoured", "175 °C": "no growth of Al3Ti", "200 to 225 °C": "no growth of Al3Ti; a dose converts or removes nearly all of the main solid within reach, so the amounts may depend on that assumed depth", "250 to 275 °C": "no growth of Al3Ti", "300 °C": "etching", "325 to 650 °C": "etching; a dose converts or removes nearly all of the main solid within reach, so the amounts may depend on that assumed depth"}, "°C": [100, 150, 200, 250, 300, 350, 400], "Ti in a cycle": [0, 0, 0, -0.0057, -0.48, -3.8, -3.8], "Al in a cycle": [0, 0, 0, -0.017, -1.4, -11, -11], "Ti from the precursor alone": [0, 0, 0, 0, -0.12, "etches all within reach", "etches all within reach"], "at_275_°C_where_the_cycles_give_no_growth": {"left_on_each_nm2": {"AlCl2*": 0.9, "AlCl3*": 0.19, "TiCl4*": 0.17, "Cl*": 0.16}}}, "r²SCAN+rVV10": {"outcomes": {"50 to 225 °C": "no growth of Al3Ti, with solid AlF3 favoured", "250 °C": "no growth of Al3Ti", "275 to 375 °C": "no growth of Al3Ti; a dose converts or removes nearly all of the main solid within reach, so the amounts may depend on that assumed depth", "400 to 650 °C": "etching; a dose converts or removes nearly all of the main solid within reach, so the amounts may depend on that assumed depth"}, "°C": [100, 150, 200, 250, 300, 350, 400], "Ti in a cycle": [0, 0, 0, 0, 0, -0.0079, -0.24], "Al in a cycle": [0, 0, 0, 0, 0, -0.024, -0.72], "Ti from the precursor alone": [0, 0, 0, 0, -0.13, 0, 0], "at_375_°C_where_the_cycles_give_no_growth": {"left_on_each_nm2": {"Al*": 0.44, "AlCl*": 0.36, "AlCl2*": 0.1}}}, "optB88-vdW": {"outcomes": {"50 to 175 °C": "no growth of Al3Ti, with solid AlF3 favoured", "200 to 250 °C": "no growth of Al3Ti", "275 °C": "etching", "300 to 650 °C": "etching; a dose converts or removes nearly all of the main solid within reach, so the amounts may depend on that assumed depth"}, "°C": [100, 150, 200, 250, 300, 350, 400], "Ti in a cycle": [0, 0, 0, -0.042, -2.2, -3.8, -3.8], "Al in a cycle": [0, 0, 0, -0.13, -6.6, -11, -11], "Ti from the precursor alone": [0, 0, 0, 0.0051, -0.073, "etches all within reach", "etches all within reach"], "still_changing_in_the_last_cycle": "150 °C", "at_250_°C_where_the_cycles_give_no_growth": {"left_on_each_nm2": {"TiCl4*": 0.89, "AlCl2*": 0.65, "AlCl3*": 0.25, "Cl*": 0.14}}}, "RPBE": {"outcomes": {"50 to 200 °C": "no growth of Al3Ti", "225 °C": "etching", "250 to 650 °C": "etching; a dose converts or removes nearly all of the main solid within reach, so the amounts may depend on that assumed depth"}, "°C": [100, 150, 200, 250, 300, 350, 400], "Ti in a cycle": [0, 0, -0.07, -0.96, -3.8, -3.8, -3.8], "Al in a cycle": [0, -0.028, -0.21, -2.9, -11, -11, -11], "Ti from the precursor alone": [0, 0, -0.038, "etches all within reach", "etches all within reach", "etches all within reach", "etches all within reach"], "where_the_film_loses_almost_only_Al,_which_can't_last": "50 and 125 to 150 °C", "at_200_°C_where_the_cycles_give_no_growth": {"left_on_each_nm2": {}}}, "rev-vdW-DF2, if every adsorbate crowds every other": {"50 to 100 °C": "no growth of Al3Ti, with solid AlF3 favoured", "125 to 275 °C": "no growth of Al3Ti", "300 °C": "etching", "325 to 650 °C": "etching; a dose converts or removes nearly all of the main solid within reach, so the amounts may depend on that assumed depth"}, "rev-vdW-DF2, if a metal atom can join or leave the film with one halogen, as at a kink": {"50 to 150 °C": "no growth of Al3Ti, with solid AlF3 favoured", "175 to 200 °C": "no growth of Al3Ti", "225 °C": "no growth of Al3Ti; a dose converts or removes nearly all of the main solid within reach, so the amounts may depend on that assumed depth", "250 to 650 °C": "etching; a dose converts or removes nearly all of the main solid within reach, so the amounts may depend on that assumed depth"}}, "one_simulated_cycle": {"about": "Cycle 3 of rev-vdW-DF2's simulation at 400 °C, on each nm². Only the largest amounts are given.", "doses": [{"dose": "TiF4", "gases_given_off_less_taken_up": {"TiF3(g)": 15, "TiF4(g)": -14, "AlF(g)": 6.2, "AlClF2(g)": 0.9, "AlF3(g)": 0.24, "AlCl2F(g)": 0.09, "AlCl(g)": 0.008}, "left_after_its_purge": {}, "change_in_solids": {"Al3Ti(s)": -3.7, "TiAl2(s)": 1.4, "TiAl(s)": 0.62}}, {"dose": "AlCl3", "gases_given_off_less_taken_up": {"AlCl(g)": 14, "AlCl3(g)": -9.6, "TiCl4(g)": 2.2, "[AlCl3]2(g)": -0.1, "AlCl2F(g)": 0.013}, "left_after_its_purge": {"Cl*": 7.1}, "change_in_solids": {"TiAl2(s)": -1.4, "TiAl(s)": -0.62, "Al3Ti(s)": -0.09}}, {"dose": "H2", "gases_given_off_less_taken_up": {"HCl(g)": 6.0, "H2(g)": -3.0}, "left_after_its_purge": {"Cl*": 1.1}, "change_in_solids": {}}]}, "simulated_window_up_to_400_°C": {"rev-vdW-DF2": "none", "r²SCAN+rVV10": "none", "optB88-vdW": "none", "RPBE": "none", "agreement": "No functional has one.", "rev-vdW-DF2, if every adsorbate crowds every other": "none", "rev-vdW-DF2, if a metal atom can join or leave the film with one halogen, as at a kink": "none"}}